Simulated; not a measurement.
{"formula": "Cs2Li2TiO4", "space_group": "P-1", "property": "electronic permittivity and Born charges", "method": {"name": "HSE06 perturbation theory, with the ions held, on the structure from r²SCAN", "program": "dft", "known_error": "In our tests of HSE06 on 19 crystals without moments, the electronic permittivity was typically 2% from the measured one, and at worst 35% too low."}, "notes": ["The indices and the reflectance, at normal incidence, hold well below the gap and above the vibrations, and the polarisability is by Clausius and Mossotti's relation. A single permittivity is a mean over directions, and the single index and the reflectance follow from the mean electronic permittivity. The principal indices are listed lowest first, and the birefringence is their spread.", "Tensors have x along a and y in the plane of a and b, and a Born tensor is that of the atom at its site's listed position, with a row for each direction of the field. An element's sites are numbered in the structure's order.", "The structure's stability wasn't tested in HSE06.", "The remaining notes are on the crystal's structure and ground state.", "In a wide-gap oxide of Ti, V, Nb, Ta, Mo or W, the gap in r²SCAN is typically 0 to 15% below the measured edge of absorption, by our tests."], "values": {"electronic_permittivity": 3.03, "refractive_index": 1.74, "principal_refractive_indices": [1.726, 1.746, 1.752], "birefringence": 0.025, "reflectance_below_the_gap": 0.073, "electronic_polarisability_Å3_per_formula_unit": 14.8, "electronic_permittivity_tensor": [[3.05, 0.01, -0.01], [0.01, 3.0, 0.03], [-0.01, 0.03, 3.05]], "born_charges_e": [{"site": "Cs1", "mean": 1.4, "tensor": [[1.45, 0.03, 0], [-0.01, 1.51, 0], [-0.03, 0.03, 1.25]]}, {"site": "Cs2", "mean": 1.34, "tensor": [[1.4, -0.11, -0.01], [-0.11, 1.33, 0.05], [-0.04, -0.03, 1.3]]}, {"site": "Li1", "mean": 1.04, "tensor": [[1.25, -0.08, 0], [0.01, 0.82, -0.13], [-0.03, -0.15, 1.03]]}, {"site": "Li2", "mean": 1.03, "tensor": [[0.79, 0.02, -0.03], [0.05, 1.18, -0.03], [0.08, 0.12, 1.13]]}, {"site": "Ti", "mean": 3.17, "tensor": [[3.13, 0.19, -0.13], [0.23, 2.85, -0.03], [-0.01, 0.01, 3.53]]}, {"site": "O1", "mean": -2.02, "tensor": [[-2.62, 0.19, -0.7], [0.14, -1.53, 0.13], [-0.72, 0.11, -1.9]]}, {"site": "O2", "mean": -2.05, "tensor": [[-1.6, -0.12, 0.33], [-0.09, -1.61, 0.5], [0.27, 0.56, -2.95]]}, {"site": "O3", "mean": -1.96, "tensor": [[-1.9, 0.58, 0.48], [0.57, -2.08, -0.53], [0.43, -0.64, -1.89]]}, {"site": "O4", "mean": -1.96, "tensor": [[-1.91, -0.7, 0.06], [-0.78, -2.46, 0.02], [0.04, -0.01, -1.5]]}]}, "structure": {"cell": {"a": 5.795, "b": 5.903, "c": 9.387, "alpha": 83.46, "beta": 74.31, "gamma": 86.66}, "sites": [["Cs", "2i", 0.0308, 0.1474, 0.2831], ["Cs", "2i", 0.2831, 0.7262, 0.0147], ["Li", "2i", 0.1932, 0.5846, 0.4248], ["Li", "2i", 0.4299, 0.1793, 0.4402], ["Ti", "2i", 0.36, 0.3189, 0.7099], ["O", "2i", 0.13, 0.3619, 0.6047], ["O", "2i", 0.2389, 0.2047, 0.8987], ["O", "2i", 0.4038, 0.8626, 0.4021], ["O", "2i", 0.4767, 0.4265, 0.291]], "relaxed_in": "r²SCAN", "starting_structure": "a calculated one from the Materials Project"}, "ground_state": {"method": "r²SCAN", "program": "dft", "energy_above_hull_meV_per_atom": 0, "magnetic_order": "none"}, "run_times": {"this_property": ["HSE06 single point (18 atoms, 12 k-points): 7 s on 16 vCPUs (AMD EPYC).", "HSE06 DFPT permittivity and Born charges with their ground state (18 atoms, 12 k-points, further k-points of its own for the field's response): 67 s on 16 vCPUs (AMD EPYC).", "Together these used 20 vCPU-minutes."]}}